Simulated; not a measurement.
{"formula": "La2CuS4", "space_group": "P2_1/m", "property": "relaxed structure and formation energy", "method": {"name": "r²SCAN", "program": "dft", "known_error": "On compounds other than oxides and halides in our tests, it missed measured formation enthalpies by 0.06 eV per atom and volumes by 1.6% on average. Its competing phases and elements may have used one too. Put on one zero, their energies agreed within 0.13 meV per atom in nine of ten, but about one magnetic run in fifty ended in another state."}, "notes": ["A learned potential took the relaxation's first steps, and DFT finished it. No distortion of lower symmetry was looked for, except any that an order of spins or orbitals brings, so the crystal may be unstable against one.", "The hull is built from a list of measured and predicted phases of these elements, in the same method. Most of those were relaxed by a learned potential and then loosely by DFT, which in a few left the potential's cell as it was.", "In our tests the cohesive energies of 22 transition metals missed by 0.4 eV per atom on average, and a compound carries its elements' errors in proportion.", "The states at the Fermi level are averaged over about 0.1 eV.", "A label such as La1 counts that element's sites, in the structure's order.", "The formation energy is relative to double hcp La, fcc Cu and orthorhombic S₈."], "values": {"formation_energy_eV_per_atom": -1.877, "energy_above_hull_meV_per_atom": 19, "cohesive_energy_eV_per_atom": 5.25, "band_gap_eV": 0.0, "states_at_fermi_level_per_eV_per_atom": 0.09, "unenhanced_sommerfeld_coefficient_mJ_per_K2_per_mol_of_atoms": 0.21, "density_g_per_cm3": 5.05, "volume_Å3_per_atom": 22.04, "magnetic_order": "none", "dimensions_of_bonding": 3, "is_polar": false, "nearest_neighbours_Å": {"Cu–S": 2.24, "La–S": 2.86}, "neighbours": {"La1": "8 S at 2.88 to 3.06 Å", "La2": "8 S at 2.86 to 3.08 Å and 1 Cu at 3.26 Å", "Cu": "4 S (2 at 2.24, 1 at 2.29 and 1 at 2.30 Å) and 1 La at 3.26 Å [CuS₄, with angles of 85, 112, 113 and 119°]", "S1": "1 Cu at 2.29 Å and 4 La (1 at 2.89, 1 at 2.91 and 2 at 3.08 Å)", "S2": "1 Cu at 2.30 Å and 4 La (1 at 2.86, 1 at 2.88 and 2 at 3.06 Å)", "S3": "1 Cu at 2.24 Å and 4 La at 3.05 Å"}, "lowest_mixture_of_other_formulas": [{"formula": "LaCuS2", "space_group": "Pnma", "share_of_atoms": 0.571, "formation_energy_eV_per_atom": -1.706, "structure_is_from": "our own calculations"}, {"formula": "LaS2", "space_group": "Pnma", "share_of_atoms": 0.429, "formation_energy_eV_per_atom": -2.15, "structure_is_from": "the Materials Project"}], "energy_above_that_mixture_meV_per_atom": 19}, "measured": ["Measured on La2CuS4 (P21/c): volume 21.90 Å³/atom (diffraction)."], "structure": {"cell": {"a": 6.815, "b": 5.774, "c": 8.221, "beta": 107.47}, "sites": [["La", "2e", 0.2253, 0.25, 0.4301], ["La", "2e", 0.2456, 0.25, 0.9374], ["Cu", "2e", 0.7447, 0.25, 0.8097], ["S", "2e", 0.9191, 0.25, 0.095], ["S", "2e", 0.929, 0.25, 0.617], ["S", "4f", 0.4898, 0.5119, 0.7408]], "relaxed_in": "r²SCAN", "before_relaxation": {"source": "a calculated one from the Alexandria database", "space_group": "P2_1/m", "cell": {"a": 6.84, "b": 5.749, "c": 8.224, "beta": 107.42}, "sites": [["La", "2e", 0.2254, 0.25, 0.4299], ["La", "2e", 0.2441, 0.25, 0.9372], ["Cu", "2e", 0.747, 0.25, 0.8102], ["S", "2e", 0.9208, 0.25, 0.0966], ["S", "2e", 0.9303, 0.25, 0.6161], ["S", "4f", 0.4882, 0.5123, 0.7407]]}}, "notes_on_the_results": {"notes": ["Through its 8 S, La1 shares faces with 2 La, edges with 6 La and 3 Cu, and corners with 6 La and 2 Cu. Through its 8 S, La2 shares faces with 2 La, edges with 6 La and 4 Cu, and corners with 6 La. Through its 4 S, Cu shares edges with 7 La, and corners with 2 La.", "Another structure of this formula, a measured one (COD 1535215) in space group P2_1/c, lies 18 meV per atom below the crystal. That structure has a formation energy of −1.895 eV per atom and 22.2 Å³ per atom, and is listed with 28 atoms in its primitive cell. On its own mesh of k-points, that structure's gap is 1.9 eV in r²SCAN.", "No lower state came from starting with parallel spins."]}, "run_times": {"relaxation_and_ground_state": ["The learned potential PET-MAD, first guess at the structure, which DFT may not use (14 atoms): 15 s on 4 vCPUs (AMD EPYC).", "r²SCAN single point, 2 runs (14 atoms): 15 s (120 k-points, light settings) and 19 s (36 k-points, spin-polarised) on 4 vCPUs (AMD EPYC).", "r²SCAN single point, 3 runs (14 atoms): from 11 s (120 k-points, spin-polarised, light settings) to 19 s (280 k-points) on 16 vCPUs (AMD EPYC), summing to 47 s.", "r²SCAN relaxation (14 atoms, 144 k-points, 5 steps): 15 s on 16 vCPUs (AMD EPYC).", "r²SCAN single point with band energies (14 atoms, 150 k-points, bands at 213 k-points): 20 s on 16 vCPUs (AMD EPYC).", "Together these used 25 vCPU-minutes."]}}